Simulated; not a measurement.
{"formula": "Na2MnTe2", "space_group": "Ibam", "property": "refractive index and optical absorption", "method": {"name": "r²SCAN+rVV10 by independent particles, moved to HSE06's gap, without excitons, local fields, phonons or spin–orbit coupling", "program": "dft", "known_error": "We have no test on magnets, and in our tests on 54 other crystals with direct gaps over 1.2 eV, it missed the refractive index measured below the gap by 3% on average."}, "notes": ["In a magnet one shift for all transitions is crude, and those within an ion's own shell, which colour many such crystals, are missing. If p, d or f levels of Te form a band edge, spin–orbit coupling mixes them, which can brighten a weak or forbidden transition, though not one that parity forbids.", "Spin–orbit coupling, which is left out, narrows the band gap by an estimated 0.08 eV, and may move the onsets by as much.", "The onsets share the error of HSE06's gap. In our tests on eight chalcogenides of divalent manganese, HSE06 missed the measured gap by 0.3 eV on average, and was about 1 eV too narrow in the one oxide.", "The remaining notes are on the crystal's structure and ground state.", "Without a U, the gap in r²SCAN+rVV10 of a compound with moments on an open d shell can be several times too narrow.", "r²SCAN+rVV10 can choose the wrong magnetic order, or give one to a crystal that really has none."], "caution": "Some of these results are doubtful; see the notes after them.", "values": {"refractive_index_at_long_wavelengths": 2.33, "electronic_permittivity": 5.44, "refractive_index_at_589_nm": 2.53, "refractive_index_at_589_nm_by_polarisation": {"along a": 2.52, "along b": 2.48, "along c": 2.59}, "birefringence_at_long_wavelengths": 0.086, "birefringence_at_589_nm": 0.112, "abbe_number": 7.8, "onset_of_direct_absorption_at_1_per_μm_eV": 3.04, "onset_above_band_gap_eV": 0.18, "onset_of_direct_absorption_at_10_per_μm_eV": 3.16, "direct_absorption_at_589_nm_per_μm": 0, "efficiency_of_an_ideal_solar_cell_0.5_μm_thick_by_direct_absorption_percent": 3.9}, "structure": {"cell": {"a": 7.104, "b": 12.727, "c": 6.343}, "sites": [["Na", "8j", 0.1639, 0.3643, 0], ["Mn", "4a", 0, 0, 0.25], ["Te", "8j", 0.2217, 0.1197, 0]], "relaxed_in": "r²SCAN+rVV10", "starting_structure": "a calculated one from the Alexandria database"}, "ground_state": {"method": "r²SCAN+rVV10", "program": "dft", "energy_above_hull_meV_per_atom": 0, "magnetic_order": "antiferromagnetic"}, "notes_on_the_results": {"notes": ["Every transition is moved up by 0.60 eV, which makes the least direct gap 3.02 eV, as in HSE06. The band gap in HSE06 is 2.85 eV, and without phonons nothing is absorbed between the two.", "The transition across r²SCAN+rVV10's least direct gap is forbidden or nearly so: its Kane energy 2|p|²/m is under 0.01 eV. The first transition at that point whose mean Kane energy is 1 eV or more lies 0.40 eV higher.", "The polarisations' onsets lie close together: their spread, from where one reaches 1 per μm to where all do, is 0.01 eV.", "Up to 10 eV, the mean ε₂, smoothed by 0.1 eV, has peaks of 7.0 at 3.6 eV, 6.3 at 4.6 eV and 8.2 at 6.6 eV.", "Sunlight (AM1.5G) offers 2.7 mA/cm² above the band gap of 2.85 eV, of which a film 500 nm thick on a mirror, with no reflection at its front, absorbs 1.7 by direct transitions. With only the radiative loss of a perfect absorber with that gap, a film's efficiency would be 3.9%.", "The order of its spins splits polarisations that the given structure makes alike, so the spread of the onsets is unsure, and the birefringence may owe something to that order."]}, "run_times": {"this_property": ["HSE06 single point with band energies (20 atoms, 15 k-points, bands at 7 k-points, spin-polarised): 61 s on 16 vCPUs (AMD EPYC).", "r²SCAN+rVV10 single point with independent-particle optics (20 atoms, 100 k-points, 252 bands, k·p interpolation between the k-points, spin-polarised): 2.2 min on 16 vCPUs (AMD EPYC).", "r²SCAN+rVV10 single point with independent-particle optics (20 atoms, 100 k-points, 1 k-point for the optics, 57 empty bands, spin-polarised): 42 s on 16 vCPUs (AMD EPYC).", "Together these used 63 vCPU-minutes."]}}